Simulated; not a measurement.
{"formula": "PdCu3Ga8", "space_group": "Pm-3m", "property": "Bader charges", "method": {"name": "r²SCAN, with Bader's analysis of the density", "program": "our DFT code", "known_error": "In our tests on over 100 crystals, our DFT code's and VASP's mean charges of an element differed by 0.01 e in the median, and by about 0.3 e at most, in perchlorates, where our DFT code's match a calculation with all the electrons."}, "notes": ["A Bader charge is not an oxidation state: in a salt it's usually smaller, and in an alloy it also counts how the atoms share the space.", "Our own script averages the atoms' charges, and gives any maximum of the density on a bond between two like atoms of a non-metal or metalloid to those atoms.", "Electrons between the atoms, as in an electride, count as an atom's unless the density has a maximum there."], "structure": {"cell": {"a": 5.793}, "sites": [["Pd", "1a", 0, 0, 0], ["Cu", "3c", 0, 0.5, 0.5], ["Ga", "8g", 0.2549, 0.2549, 0.2549]], "relaxed_in": "r²SCAN", "starting_structure": "a calculated one from the Alexandria database"}, "values": {"mean_charges_e": {"Pd": -0.92, "Cu": -0.51, "Ga": 0.3}, "mean_basin_volumes_Å3": {"Pd": 20.1, "Cu": 14.9, "Ga": 16.2}}, "ground_state": {"method": "r²SCAN", "program": "our DFT code", "energy_above_hull_meV_per_atom": 0, "magnetic_order": "none"}, "run_times": {"this_property": ["Our DFT code, r²SCAN single point with Bader charges (12 atoms, 500 k-points): 26 s on 4 vCPUs (AMD EPYC)."]}}